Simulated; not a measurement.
{"property": "core-level binding energies and their shifts (XPS)", "surface": "α-cristobalite SiO₂(101) with 4.9 single silanols per nm²", "species": "What this step leaves on the surface.", "step": "First ligand exchange, on α-cristobalite SiO₂(101) with 4.9 single silanols per nm²: B₂H₆ binds at O–H and loses H as H₂", "equation": "O–H* + B₂H₆ → O–B₂H₅* + H₂", "notation": "A star marks what is bound to the surface.", "molecules": ["B₂H₆, diborane", "H₂, hydrogen"], "structure_from": "r²SCAN+rVV10 in our DFT code relaxed it, after a search with a learned potential. In that functional the step's energy is -0.86 eV, where a negative one is downhill. That doesn't show that the step occurs, and the product may have lower forms.", "series": ["Core levels after a step on several surfaces: B₂H₆ binds at X–H and loses H as H₂, changing the surface", "Core levels after a step on α-cristobalite SiO₂(101) with 4.9 single silanols per nm²: a precursor of B binds at O–H and loses H as H₂, changing the rest of the precursor"], "slab": "The slab was cut from the bulk crystal, with two sheets of tetrahedra. Its lowest layers are held at the bulk's places, and their cut bonds are capped with H. Its top was annealed with the learned potential PET-MAD-S 1.6, and r²SCAN+rVV10 then chose among several forms. Here its cell has 64 O, 32 Si, 20 H and 2 B in all, on 1.63 nm², which makes 0.61 of the added species per nm².", "definition": "A binding energy is the energy that takes one electron out of that atom's core shell, with the other electrons relaxed and the nuclei held, as in the main line of an X-ray photoelectron spectrum (XPS). It counts from the clean face's vacuum level, with the substrate's own lines held where they are on the clean face, as spectra are aligned in practice. A measured spectrum counts from the sample's Fermi level, and so lies several eV lower, so it's the distances between the lines here, the substrate's included, that compare with one. A shift is this line less the other, so that a positive one is a higher binding energy. Its initial-state part is the change in the depth of the shell's Kohn–Sham level without a hole, and its final-state part is the rest, which is negative where the hole is better screened. Satellites, multiplets and vibrations are left out.", "method": "Plane-wave PAW DFT in VASP 6.6.1, in r²SCAN, HSE06 and PBEsol, all on that one structure, with a cutoff of 450 eV, real-space projectors, Gaussian smearing of 0.05 eV, the Γ point, and the Coulomb kernel cut off across the vacuum. The PAW files are O, Si_GW, H and B. Each energy is the difference of two self-consistent total energies, with and without the hole (ΔSCF). The hole is spherical and has no spin, and the rest of the core is frozen. The runs have no spin. The electron leaves the slab. Our own classical correction turns the thin slab, with a hole in every cell, into a thick solid with one hole. It treats the hole as a charge in a layered dielectric (after Komsa and Pasquarello, Phys. Rev. Lett. 110, 095505, 2013), whose permittivity is the slab's own answer to a field in r²SCAN. With a hole the bands' fillings are held, with few or no empty bands, so VASP's warnings of too few bands and of their order are expected. The energy is minimised until a step gains under 3 meV, or for at most 16 steps (twice, if those still gain over 30), in PBEsol from the ground state's orbitals, and then in each other functional from the last one's. That aims at the state which grows out of the ground state, though where the hole pulls an empty level down, electrons can drift into it. Charges are Bader's, from critic2, and count the hole's own. They're only a rough guide to a shift, since a hole makes its atom's basin swell, and the border between two atoms of one element moves easily. So a species' gain of Bader electrons overstates what the hole draws from the slab, most of all where its atom is bonded to the surface. A bond here is a distance within about 0.4 Å of the sum of two covalent radii.", "scale": "The calculation gives only differences, so each functional is made to match one measured line of each element, which no shift depends on: B 1s at 199.98 eV in BCl3 gas (as given by Beach, 1985); O 1s at 539.9 eV in H2O gas (as given by Ozaki et al., 2016); Si 2p3/2 at 107.1 eV in SiH4 gas (our estimate from the 107.3 eV that Ozaki et al., 2016 give for Si 2p, which we take for the doublet's centre).", "known_errors": "Our lab check was on OH, water and small molecules on oxides, half of them on TiO₂. r²SCAN missed 14 measured shifts between two lines of one element in one sample by 0.30 eV on average, or 11% of their mean size (HSE06 by 0.31 eV and PBEsol by 0.29 eV), and by 1.1 at most, and had the right sign in 14 of the 14 of 0.2 eV or more. It missed 4 distances between lines of unlike elements by 0.34 eV on average, or 0.16% (HSE06 by 0.26 eV and PBEsol by 0.53 eV), and by 0.5 at most. That met our own marks. It had no case like this one, with such a species on this sort of substrate, so these values' errors may be larger. On the molecules by which we chose the PAW files, r²SCAN's shifts differed on average from those of all-electron PySCF, whose whole core relaxes, by 0.10 eV for B (3%; 5 molecules; 0.12 eV in the final-state part alone), 0.03 eV for O (2%; 8 molecules; 0.05 eV in the final-state part alone) and 0.18 eV for Si (7%; 6 molecules; 0.11 eV in the final-state part alone). In tests on a few insulators and semiconductors, a line moved by 0.03 eV on average and 0.16 at most with the holes twice as far apart, at the same coverage (21 holes, in PBEsol); by 0.03 eV on average and 0.10 at most with a thicker slab (9 holes, in PBEsol); by 0.01 eV on average and 0.08 at most with a finer k-mesh (15 holes, in PBEsol); by 0.03 eV on average and 0.13 at most with a cutoff of 600 eV and exact projectors (9 holes, in r²SCAN). Between our thin slabs of one compound, the distance of the substrate's own lines from each other varies by up to about 0.4 eV (0.7 in SrTiO₃). No shift of a surface species from a free molecule was checked against measurements, and such a one also has the error of the face's vacuum level. The lines are for this coverage, and include the field of the species in the other cells. In three PBEsol tests outside metals, a quarter of the coverage moved a line by 0.14 to 0.37 eV, or 14 to 27% of the species' change to the vacuum level. A line also depends on its structure: bonds 0.02 Å shorter moved one molecule's Hf 4f by 0.22 eV.", "doubts_on_the_structure": ["Each line's atom is described by its bonds in the structure that was used."], "substrate": {"about": "Its own lines are of a hole on one atom near the clean slab's middle, which is only 4 Å under its outermost atoms, moved by their initial-state shifts to the mean of that element's atoms there.", "binding_energy_eV": {"Si 2p3/2": {"r²SCAN": 108.64, "HSE06": 108.69, "PBEsol": 108.4}, "O 1s": {"r²SCAN": 537.97, "HSE06": 537.95, "PBEsol": 537.94}}, "electronic_permittivity_in_the_slab's_middle_in_r²SCAN": 2.2, "change_of_the_vacuum_level_from_the_clean_face's_in_r²SCAN_eV": 0.01}, "lines": [{"line": "B 1s", "atom": "B1", "which_is": "B in B2H5, bonded to 3 H and B, and to O of the surface", "atoms_like_it_with_itself": 1, "bond_lengths_ang": {"H": [1.19, 1.37, 1.38], "B": [1.77], "surface O": [1.37]}, "height_over_the_clean_face's_outermost_heavy_atom_ang": 0.9, "binding_energy_eV": {"r²SCAN": 197.64, "HSE06": 197.55, "PBEsol": 197.68}, "shifts": [{"from": "free B2H6's B bonded to 4 H and B", "eV": {"r²SCAN": 0.84, "HSE06": 0.91, "PBEsol": 0.67}, "initial-state_part_in_r²SCAN_eV": 1.65, "final-state_part_in_r²SCAN_eV": -0.81}], "in_r²SCAN": {"bader_charge_without_and_with_the_hole_e": [2.04, 0.71], "species'_gain_of_bader_electrons_with_the_hole": 0.42, "correction_for_the_hole's_images_already_included_eV": 2.18}}, {"line": "B 1s", "atom": "B2", "which_is": "B in B2H5, bonded to 4 H and B", "atoms_like_it_with_itself": 1, "bond_lengths_ang": {"H": [1.19, 1.19, 1.28, 1.28], "B": [1.77]}, "height_over_the_clean_face's_outermost_heavy_atom_ang": 2.3, "binding_energy_eV": {"r²SCAN": 195.55, "HSE06": 195.44, "PBEsol": 195.7}, "shifts": [{"from": "free B2H6's B bonded to 4 H and B", "eV": {"r²SCAN": -1.25, "HSE06": -1.2, "PBEsol": -1.31}, "initial-state_part_in_r²SCAN_eV": -0.19, "final-state_part_in_r²SCAN_eV": -1.06}], "in_r²SCAN": {"bader_charge_without_and_with_the_hole_e": [1.8, -0.14], "species'_gain_of_bader_electrons_with_the_hole": 0.15, "correction_for_the_hole's_images_already_included_eV": 2.26}}, {"line": "O 1s", "atom": "O3", "which_is": "surface O bonded to Si, and to B of the species", "atoms_like_it_with_itself": 1, "bond_lengths_ang": {"Si": [1.62], "species B": [1.37]}, "height_over_the_clean_face's_outermost_heavy_atom_ang": -0.3, "binding_energy_eV": {"r²SCAN": 538.14, "HSE06": 538.1, "PBEsol": 538.15}, "shifts": [{"from": "the substrate's own line", "eV": {"r²SCAN": 0.17, "HSE06": 0.15, "PBEsol": 0.21}, "initial-state_part_in_r²SCAN_eV": 0.14, "final-state_part_in_r²SCAN_eV": 0.03}], "in_r²SCAN": {"bader_charge_without_and_with_the_hole_e": [-1.61, -0.91], "correction_for_the_hole's_images_already_included_eV": 2.07}}], "agreement_of_the_functionals": {"shifts_whose_sign_they_agree_on": 3, "shifts_whose_sign_they_disagree_on": 0, "their_mean_span": "0.13 eV, or 18% of the shifts' mean size"}, "clean_face's_top_atoms'_binding_energies_in_r²SCAN_eV": ["O bonded to H and Si, 0.3 Å deep: 538.52", "O bonded to 2 Si, 1.3 Å deep: 538.13", "O bonded to 2 Si, 1.9 Å deep: 538.04", "O bonded to 2 Si, 2.9 Å deep: 537.98"], "structure": {"about": "In Å, with z along the outward normal. The atoms with lines are numbered, and the rest of the species and the slab's nearest atoms follow.", "cell_ang": [[12.857, 0.0, 0.0], [-2.052, 12.692, 0.0], [0.0, 0.0, 22.0]], "atoms": ["B1 0.00 0.00 0.00", "B2 0.09 1.12 1.37", "O3 -0.48 0.46 -1.20", "H 0.98 0.82 0.50", "H 0.36 -1.13 0.15", "H 0.49 0.73 2.41", "H -0.86 0.32 1.03", "H -0.27 2.24 1.21", "Si -0.63 -0.20 -2.67", "H -0.34 3.34 -0.43", "O 3.04 0.70 -0.85", "O -0.08 0.89 -3.73", "O 0.23 -1.56 -2.77", "O -2.15 -0.62 -2.99", "O -0.89 4.01 -0.83", "H 3.20 -0.26 -0.81", "O 1.91 2.28 -2.61", "Si 0.74 2.29 -3.73", "O -3.47 1.59 -2.78"]}, "run_times": ["the ground state of a slab in VASP, in PBEsol and then r²SCAN and then HSE06, with its answer to a field (118 atoms): 1,388 s on 16 vCPUs (AMD EPYC).", "a core hole of a slab in VASP, in PBEsol and then r²SCAN and then HSE06, 3 runs (118 atoms): 537 to 619 s each on 16 vCPUs (AMD EPYC)."]}